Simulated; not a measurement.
{"formula": "CaPd9Sb2", "space_group": "P4/mmm", "property": "electric field gradients and quadrupole couplings", "method": {"name": "r²SCAN", "program": "our DFT code", "known_error": "In our tests on 74 crystals, 83 quadrupole couplings of various elements lay typically 10% from the measured ones, and within 25% four times in five, though small ones can be far off."}, "notes": ["The gradients are for atoms at rest. Vzz is the tensor's principal value of largest size. A coupling is the size of eQVzz/h, for the isotope's tabulated quadrupole moment Q (Stone, IAEA, INDC(NDS)-0833, 2021). A site's number counts its element's sites in the structure's order.", "Spin–orbit coupling is left out, which can move the gradients at and beside Sb. In our tests it moved some heavy elements' by next to nothing, and Bi's in Bi₂Se₃ by over half."], "caution": "Some of these results are doubtful; see the notes after them.", "structure": {"cell": {"a": 4.046, "c": 12.092}, "sites": [["Ca", "1a", 0, 0, 0], ["Pd", "1c", 0.5, 0.5, 0], ["Pd", "2e", 0, 0.5, 0.5], ["Pd", "2h", 0.5, 0.5, 0.3399], ["Pd", "4i", 0, 0.5, 0.1755], ["Sb", "2g", 0, 0, 0.3298]], "relaxed_in": "r²SCAN", "starting_structure": "a calculated one from the Alexandria database"}, "values": {"sites": {"Ca": {"Vzz_1e21_V_per_m2": 0.83, "asymmetry": 0.0, "isotope": "43Ca", "quadrupole_coupling_size_MHz": 0.821, "highest_NQR_line_MHz": 0.176}, "Pd1": {"Vzz_1e21_V_per_m2": -7.73, "asymmetry": 0.0, "isotope": "105Pd", "quadrupole_coupling_size_MHz": 123, "highest_NQR_line_MHz": 37.0}, "Pd2": {"Vzz_1e21_V_per_m2": -8.66, "asymmetry": 0.12, "isotope": "105Pd", "quadrupole_coupling_size_MHz": 138, "highest_NQR_line_MHz": 41.3}, "Pd3": {"Vzz_1e21_V_per_m2": -9.15, "asymmetry": 0.0, "isotope": "105Pd", "quadrupole_coupling_size_MHz": 146, "highest_NQR_line_MHz": 43.8}, "Pd4": {"Vzz_1e21_V_per_m2": -8.11, "asymmetry": 0.1, "isotope": "105Pd", "quadrupole_coupling_size_MHz": 129, "highest_NQR_line_MHz": 38.7}, "Sb": {"Vzz_1e21_V_per_m2": -1.17, "asymmetry": 0.0, "Vzz_axis": "along c", "isotope": "121Sb", "quadrupole_coupling_size_MHz": 15.4, "highest_NQR_line_MHz": 4.61}}}, "ground_state": {"method": "r²SCAN", "program": "our DFT code", "energy_above_hull_meV_per_atom": 39, "magnetic_order": "none"}, "notes_on_the_results": {"notes": ["By Löwdin's projections, Sb's p orbital along the axis of Vzz holds 1.03 electrons, and the two across it 1.02 each on average. These counts move charge from anions to cations, so they compare only between sites with like neighbours, and to about 0.03 electron. In our tests an imbalance of under 0.2 electron followed the gradient poorly.", "The gradient at Pd1, Pd2, Pd3 and Pd4 is what is left of large parts that cancel. In our repeats of gradients over 0.3 × 10²¹ V/m² that passed our other checks, our DFT code's and VASP's sizes differed by over a quarter at 3 of 36 sites of Pd and 12 of 55 of Pt.", "At Ca, Pd1, Pd2, Pd3 and Pd4, a coarser mesh of k-points may change the gradient by up to a quarter, or by 0.04 × 10²¹ V/m² where it is small."]}, "run_times": {"this_property": ["Our DFT code, r²SCAN single point with electric field gradients (12 atoms, 968 k-points): 11 s on 16 vCPUs (AMD EPYC).", "Our DFT code, r²SCAN single point with electric field gradients (12 atoms, 432 k-points): 23 s on 4 vCPUs (AMD EPYC).", "Our DFT code, r²SCAN single point (12 atoms, 432 k-points): 34 s on 4 vCPUs (AMD EPYC).", "Together these used 6.7 vCPU-minutes."]}}